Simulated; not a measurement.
{"formula": "Ba2VN3", "space_group": "Cmce", "property": "point defect", "of": {"defect": "Ba vacancy", "site": ["Ba", "8f", 0, 0.0558, 0.1456]}, "method": {"name": "r²SCAN supercell at one k-point, searched from several starting structures in PBEsol, corrected for its size, and set against HSE06's band edges", "program": "VASP 6.6.1, with our DFT code for the band edges and the permittivity, and pydefect 0.10.1 for the correction", "known_error": "This sort of defect wasn't checked systematically, but donors' levels deeper than 0.1 eV were 0.4 eV from measured ones on average, and anion vacancies' 0.6 eV, and localised holes were up to 0.8 eV too deep; formation energies were 0.5 eV off for Schottky and Frenkel pairs, nearly all in halides, and a like calculation of neutral oxygen vacancies was 0.8 eV off."}, "notes": ["At a charge of 0 or above, the vacancy's holes can bond the anions around it in many ways. So further starting structures brought those anions together, or moved one towards the empty site. The most promising new structures, if any, were also relaxed in r²SCAN, and count where it finds them clearly lower. A still lower one isn't ruled out.", "The remaining notes are on the crystal's structure and ground state.", "The gap in r²SCAN is typically 20 to 30% too narrow, by our tests."], "caution": "Some of these results are doubtful; see the notes after them.", "values": {"host_band_gap_eV": 2.4, "stable_charges": [0, -1, -2], "further_charges_may_be_stable": true, "transition_levels": [{"charges": "0/-1", "above_valence_band_eV": null, "below_conduction_band_eV": null}, {"charges": "-1/-2", "above_valence_band_eV": 0.53, "below_conduction_band_eV": 1.87, "kind": "hole localised at the defect"}], "formation_energy_with_fermi_level_at_valence_band_top_eV": {"0": null, "-1": 4.01, "-2": 4.54}, "formation_energy_with_fermi_level_in_mid_gap_eV": 2.14, "growth_for_these_energies": {"favours_the_defect": "most", "chemical_potentials_from_elements_at_0_K_eV": {"Ba": -1.51}, "in_equilibrium_with": ["N₂ gas at 1000 K and 1 bar", "solid VN from the Materials Project"]}, "opposite_growth": {"chemical_potentials_from_elements_at_0_K_eV": {"Ba": 0.0}, "in_equilibrium_with": ["elemental Ba"], "adds_to_formation_energy_eV": 1.51}, "unpaired_electrons": {"-1": 1, "-2": 0}}, "structure": {"cell": {"a": 5.885, "b": 11.576, "c": 12.998}, "sites": [["Ba", "8f", 0, 0.0558, 0.1456], ["Ba", "8f", 0, 0.1411, 0.5775], ["V", "8f", 0, 0.245, 0.3321], ["N", "8e", 0.25, 0.277, 0.25], ["N", "8f", 0, 0.0961, 0.3658], ["N", "8f", 0, 0.1665, 0.9426]], "relaxed_in": "r²SCAN", "starting_structure": "a calculated one from the Materials Project"}, "ground_state": {"method": "r²SCAN", "program": "our DFT code", "energy_above_hull_meV_per_atom": 0, "magnetic_order": "none"}, "notes_on_the_results": {"notes": ["Charges from +2 to −2 were calculated, in a supercell of 72 atoms whose images lie 10.6 Å apart. There, at one mean-value k-point, away from Γ, VASP relaxed 27 defect structures with PBEsol, and then, with r²SCAN, the best at each charge that the defect held. A relaxation stops, often at its first step in the second functional, once it is predicted to gain under 4 meV more in the first or 8 meV in the second, and that gain is counted. One that runs out of steps may have up to 50 meV left. The size correction (after Kumagai and Oba) uses a static permittivity of 18 to 26 by axis. Of two sites it is on the one that is lowest at a charge of −2, by 0.90 eV in PBEsol. Its other charges were started only there, and on another site its levels may differ.", "Aligned by the mean electrostatic potential, HSE06's valence-band top lies 0.40 eV below r²SCAN's, and its conduction-band bottom 0.26 eV above r²SCAN's, whose gap is 1.75 eV with the supercell's settings. Unless it is said below, a deep level stays put while those edges move, so its depth changes by that edge's shift.", "The level (0/−1) isn't given: a further hole may well be held like the one before it, but this method can't show how deeply. At the level (−1/−2) the hole is localised on and around one N (one with 4 Ba and 1 V neighbours). Its energy is taken from the orbital that it empties, in the distorted cell with that orbital filled, since r²SCAN would spread it out, and moves with the valence-band top from r²SCAN to HSE06. In our tests holes that spread this far over their neighbours came out 0.2 to 0.3 eV too deep in a cell of the usual size. It isn't known whether the defect can turn positive.", "At a charge of −2, its 7 nearest N (at first 2.82 to 3.25 Å away) move by up to 0.3 Å outwards, and its nearest V (at first 3.27 Å away) moves about 0.05 Å inwards. At a charge of −1 the defect has the localised hole. 31% of its orbital is on one N, with 35% in all on two more N nearby. The first N's bond to V, of 1.77 Å, hardly changes, and its 4 bonds to Ba, of 2.69 to 2.88 Å, lengthen by between 0.00 and 0.09 Å.", "At a charge of 0 it or the atoms near it can rearrange, but the best such structure that was found misses being stable by 0.79 eV where it comes nearest: one N atom nearby moves 1.4 Å, and then has 1 N at 1.39 Å.", "The following capture's numbers are only for information, and aren't settled, since the carrier is loosely trapped, and in GaN such a one's emission came out 0.8 eV too low. At a charge of −1 the defect can capture an electron from the conduction-band bottom, which frees 1.87 eV. The atoms then move, by 2.1 amu^½ Å in mass-weighted distance, and give 0.31 eV to phonons, so the emission peaks at 1.56 eV. Of that relaxation, 0.15 eV is the correction for the cell's size, mostly for the ions' polarisation beyond it. The motion and its forces are only those within the cell. By the forces that set off that motion, the phonons' mean energy is 63 meV, and so the Huang–Rhys factor is 5.0. That makes the band 0.33 eV wide at half its height in the cold, and 0.36 eV at 300 K. The two states' parabolas cross 1.9 eV up, which is the classical barrier to capture without light. Any error in HSE06's gap passes into these energies.", "These further numbers aren't settled. A state at a charge of +2 isn't counted, since this method can't put a further, loosely held hole on the same footing as the trapped first one. If it is counted, then by r²SCAN's own states, at +2, +1, 0 and −2, without the trapped one, (+2/−2) lies 0.14 eV above the valence-band top.", "These numbers aren't settled, and are only for information. With the Fermi level at the valence-band top, the formation energy came out at 3.97 eV or less at a charge of 0. A bound isn't a run's energy, but that of the next charge with a weakly bound carrier added.", "N₂ is taken as no richer than at 1000 K and 1 bar, and all else is at 0 K. With the Fermi level less than 0.13 eV below the conduction-band bottom its energy is below zero, so it would form until it had pushed the Fermi level back.", "Only the nearest neighbours are listed, so longer bonds may be left out. HSE06 often makes so wide a gap too narrow, by a few tenths of an eV or, in the widest, by over 2 eV, so levels may lie further from one edge or both than is given, and one just inside the true gap may be missed. The edges' error also passes into the formation energies of charged states, and of those with a shallow or localised carrier.", "The remaining notes are on the crystal's structure and ground state.", "Learned potentials relaxed some other structures of this formula and put them higher, and DFT didn't calculate them, so one may still be lower."]}, "run_times": {"this_property": ["Our DFT code, r²SCAN single point (24 atoms, 24 k-points): 13 s on 4 vCPUs (AMD EPYC).", "Our DFT code, HSE06 single point with band energies (24 atoms, 24 k-points, bands at 1 k-point): 3.1 min on 16 vCPUs (AMD EPYC).", "Our DFT code, r²SCAN single point with band energies (24 atoms, 75 k-points, bands at 4 k-points): 8 s on 16 vCPUs (AMD EPYC).", "Our DFT code, r²SCAN DFPT Γ-point phonons, permittivity and Born charges with their ground state (24 atoms, 48 k-points, further k-points of its own for the field's response): 1.9 min on 16 vCPUs (AMD EPYC).", "pydefect, finite-size charge corrections, 30 runs: 2 to 9 s each on 4 vCPUs (AMD EPYC), summing to 99 s.", "Its runs, timed or not, include those on the perfect crystal, and any on an element, but not those behind its hull of competing phases."]}}